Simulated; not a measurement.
{"series": "one dangling bond's passivants (at H134, a dangling bond on Si, backed by two O and one Si) in a stack of SiO₂ on Si(001) (model 2), by the passivant", "what_changes": "the passivant", "about": "These values are gathered from the members' own records, and the series may have further members that aren't given here. A pair of members is compared in the methods that have both. The methods disagree on it if two put it in opposite orders, each by more than any stated margin, and it's otherwise too close to tell if one is within that margin. Signs are counted likewise. A percentage is null where the mean size is within the margin. Agreement between methods doesn't show that they're right.", "quantities": [{"quantity": "the energy that passivation takes up, in eV, with atoms exchanged with their elements and the Fermi level at mid-gap in Si", "methods_and_checks": ["Plane-wave PAW DFT, with waves that fade out about a cutoff of 510 eV and end at 561, the one k-point (¼, ¼, ¼) and 0.01 eV of Gaussian smearing. The meta-GGA r²SCAN and the screened hybrid HSE06 each relaxed all the atoms, at a fixed lattice. The learned potential PET-MAD proposed the forms. Each defect is in its lowest held charge, and a group such as OH is whole unless a note says otherwise. A layer's band edges are calculated apart, in the same functional on a k-mesh, and lined up by the potential at its inner atoms. They are the bulk material's, and lack a thin layer's confinement, though a monolayer's are those of the lone sheet. A crystal's have r²SCAN's shift from spin–orbit coupling, which nothing else has, and a glass's lie in the tails of its bands. Against 10 measured activation energies of H₂'s reaction with dangling bonds and of the H's loss, with zero-point terms, HSE06 was 0.35 eV off on average (16% of their size). That missed our marks, but beat predicting no change between like cases. The others' mean misses were: HISS 0.36 eV (17%), r²SCAN 0.39 eV (18%). At the Si and Ge of a channel, its barriers counted from H₂ in the gas were on average 0.33 eV too low (21%), and its energies to free an H atom 0.48 eV too high (18%). Some of the measured barriers count from H₂ dissolved in the oxide, which could move that first error by 0.1 eV (6%) either way. Those are all in Si, SiGe, SiC or SiO₂, and no other material's, passivant's or step's energy was checked. r²SCAN's anharmonic X–H stretches were on average 2.6% from 12 measured ones, some of them on free surfaces. That failed our check, as it did no better between like cases than predicting no change. Against 10 measured levels of dangling bonds at Si and SiC under SiO₂, HSE06 was 0.58 eV off on average (28% of the gap). That failed our check, as it did no better between like cases than predicting no change. On Si its +1/0 levels were on average 0.31 eV too low (28%), and its 0/−1 levels 0.13 eV too high (12%). On SiC those of a C adatom over a second-layer C, which may not be the measured centre, were 2.01 eV too high (62%). Against 46 measured levels of main-group defects in bulk crystals, placed in the middle of such stacks' channels, HSE06 gave a value for 43, and was 0.13 eV off on average (7% of the gap). That missed our marks, but beat predicting no change between like cases. Against 24 measured levels of transition metals placed likewise, HSE06 was 0.18 eV off on average (13% of the gap). That passed our check. Against 9 measured levels in insulators, which are less surely assigned, HSE06 gave a value for 7, and was 0.54 eV off on average (8% of the insulator's calculated gap), mostly too low. That missed our marks, but beat predicting no change between like cases. Against 36 measured valence offsets at insulators, HSE06 was 0.73 eV off on average (36% of their size), mostly too low. That missed our marks, but beat predicting no change between like cases. HSE06's isotropic hyperfine couplings were a median of 22% from 9 measured ones. That missed our marks, but beat predicting no change between like cases. For SiO₂ on Si(001) (model 2), the HSE06 barrier for holes from Si into amorphous SiO₂, as a mean over its interfaces, is 0.73 eV (16%) under the median of 4 laboratories' measurements. For SiO₂ on Si(001) (model 2), the HSE06 barrier for electrons from the valence edge of Si into amorphous SiO₂, as a mean over its interfaces, is 0.51 eV (12%) under the median of 2 laboratories' measurements. "], "members": [{"member": "Al in place of the Si", "note": "At mid-gap HSE06 has the charge +1 when bare, and 0 with the passivant. Bare: In HSE06's charge +1 every held start rebonded, so that the defect left the site at which it was made, or spread into the glass. A level to a charge that stayed includes that rearrangement, which needn't be undone when the carrier returns. Bare: In r²SCAN charge 0 lies 1.61 eV lower, by its relaxation alone, once the defect has moved to a site nearby, which isn't counted here. Bare: In r²SCAN charge −1 lies 1.92 eV lower, by its relaxation alone, once the defect has moved to a site nearby, which isn't counted here. With the passivant: In HSE06's charge −1 and −2 every held start rebonded, so that the defect left the site at which it was made, or spread into the glass. A level to a charge that stayed includes that rearrangement, which needn't be undone when the carrier returns.", "HSE06": -1.4, "r²SCAN": -1.45}, {"member": "As in place of the Si", "note": "At mid-gap HSE06 has the charge +1 when bare, and 0 with the passivant. Bare: In HSE06's charge +1 every held start rebonded, so that the defect left the site at which it was made, or spread into the glass. A level to a charge that stayed includes that rearrangement, which needn't be undone when the carrier returns. Bare: In r²SCAN charge 0 lies 1.61 eV lower, by its relaxation alone, once the defect has moved to a site nearby, which isn't counted here. Bare: In r²SCAN charge −1 lies 1.92 eV lower, by its relaxation alone, once the defect has moved to a site nearby, which isn't counted here.", "HSE06": 2.4, "r²SCAN": 2.44}, {"member": "B in place of the Si", "note": "At mid-gap HSE06 has the charge +1 when bare, and 0 with the passivant. Bare: In HSE06's charge +1 every held start rebonded, so that the defect left the site at which it was made, or spread into the glass. A level to a charge that stayed includes that rearrangement, which needn't be undone when the carrier returns. Bare: In r²SCAN charge 0 lies 1.61 eV lower, by its relaxation alone, once the defect has moved to a site nearby, which isn't counted here. Bare: In r²SCAN charge −1 lies 1.92 eV lower, by its relaxation alone, once the defect has moved to a site nearby, which isn't counted here.", "HSE06": 0.44, "r²SCAN": 0.52}, {"member": "Br", "note": "At mid-gap HSE06 has the charge +1 when bare, and 0 with the passivant. The stack was built round an H atom at this site, so a larger passivant may have less room than one that was there as the insulator grew. Bare: In HSE06's charge +1 every held start rebonded, so that the defect left the site at which it was made, or spread into the glass. A level to a charge that stayed includes that rearrangement, which needn't be undone when the carrier returns. Bare: In r²SCAN charge 0 lies 1.61 eV lower, by its relaxation alone, once the defect has moved to a site nearby, which isn't counted here. Bare: In r²SCAN charge −1 lies 1.92 eV lower, by its relaxation alone, once the defect has moved to a site nearby, which isn't counted here.", "HSE06": -1.23, "r²SCAN": -1.45}, {"member": "CH₃", "note": "At mid-gap HSE06 has the charge +1 when bare, and 0 with the passivant. The stack was built round an H atom at this site, so a larger passivant may have less room than one that was there as the insulator grew. Bare: In HSE06's charge +1 every held start rebonded, so that the defect left the site at which it was made, or spread into the glass. A level to a charge that stayed includes that rearrangement, which needn't be undone when the carrier returns. Bare: In r²SCAN charge 0 lies 1.61 eV lower, by its relaxation alone, once the defect has moved to a site nearby, which isn't counted here. Bare: In r²SCAN charge −1 lies 1.92 eV lower, by its relaxation alone, once the defect has moved to a site nearby, which isn't counted here.", "HSE06": -1.13, "r²SCAN": -1.18}, {"member": "Cl", "note": "At mid-gap HSE06 has the charge +1 when bare, and 0 with the passivant. The stack was built round an H atom at this site, so a larger passivant may have less room than one that was there as the insulator grew. Bare: In HSE06's charge +1 every held start rebonded, so that the defect left the site at which it was made, or spread into the glass. A level to a charge that stayed includes that rearrangement, which needn't be undone when the carrier returns. Bare: In r²SCAN charge 0 lies 1.61 eV lower, by its relaxation alone, once the defect has moved to a site nearby, which isn't counted here. Bare: In r²SCAN charge −1 lies 1.92 eV lower, by its relaxation alone, once the defect has moved to a site nearby, which isn't counted here.", "HSE06": -1.79, "r²SCAN": -1.99}, {"member": "F", "note": "At mid-gap HSE06 has the charge +1 when bare, and 0 with the passivant. The stack was built round an H atom at this site, so a larger passivant may have less room than one that was there as the insulator grew. Bare: In HSE06's charge +1 every held start rebonded, so that the defect left the site at which it was made, or spread into the glass. A level to a charge that stayed includes that rearrangement, which needn't be undone when the carrier returns. Bare: In r²SCAN charge 0 lies 1.61 eV lower, by its relaxation alone, once the defect has moved to a site nearby, which isn't counted here. Bare: In r²SCAN charge −1 lies 1.92 eV lower, by its relaxation alone, once the defect has moved to a site nearby, which isn't counted here.", "HSE06": -4.44, "r²SCAN": -4.56}, {"member": "H", "note": "At mid-gap HSE06 has the charge +1 when bare, and 0 with the passivant. Bare: In HSE06's charge +1 every held start rebonded, so that the defect left the site at which it was made, or spread into the glass. A level to a charge that stayed includes that rearrangement, which needn't be undone when the carrier returns. Bare: In r²SCAN charge 0 lies 1.61 eV lower, by its relaxation alone, once the defect has moved to a site nearby, which isn't counted here. Bare: In r²SCAN charge −1 lies 1.92 eV lower, by its relaxation alone, once the defect has moved to a site nearby, which isn't counted here.", "HSE06": -0.28, "r²SCAN": -0.27}, {"member": "NH₂", "note": "At mid-gap HSE06 has the charge +1 when bare, and 0 with the passivant. The stack was built round an H atom at this site, so a larger passivant may have less room than one that was there as the insulator grew. Bare: In HSE06's charge +1 every held start rebonded, so that the defect left the site at which it was made, or spread into the glass. A level to a charge that stayed includes that rearrangement, which needn't be undone when the carrier returns. Bare: In r²SCAN charge 0 lies 1.61 eV lower, by its relaxation alone, once the defect has moved to a site nearby, which isn't counted here. Bare: In r²SCAN charge −1 lies 1.92 eV lower, by its relaxation alone, once the defect has moved to a site nearby, which isn't counted here.", "HSE06": -1.65, "r²SCAN": -1.73}, {"member": "O", "note": "At mid-gap HSE06 has the charge +1 when bare, and +1 with the passivant. The stack was built round an H atom at this site, so a larger passivant may have less room than one that was there as the insulator grew. In HSE06 the passivant isn't only a cap, as it also bonds to other atoms: in charge +1, Si126 and Si146; in charge 0 and −1, Si146. Such a charge's energies aren't those of one bond. Bare: In HSE06's charge +1 every held start rebonded, so that the defect left the site at which it was made, or spread into the glass. A level to a charge that stayed includes that rearrangement, which needn't be undone when the carrier returns. Bare: In r²SCAN charge 0 lies 1.61 eV lower, by its relaxation alone, once the defect has moved to a site nearby, which isn't counted here. Bare: In r²SCAN charge −1 lies 1.92 eV lower, by its relaxation alone, once the defect has moved to a site nearby, which isn't counted here.", "HSE06": -2.76, "r²SCAN": -2.95}, {"member": "OH", "note": "At mid-gap HSE06 has the charge +1 when bare, and 0 with the passivant. The stack was built round an H atom at this site, so a larger passivant may have less room than one that was there as the insulator grew. Bare: In HSE06's charge +1 every held start rebonded, so that the defect left the site at which it was made, or spread into the glass. A level to a charge that stayed includes that rearrangement, which needn't be undone when the carrier returns. Bare: In r²SCAN charge 0 lies 1.61 eV lower, by its relaxation alone, once the defect has moved to a site nearby, which isn't counted here. Bare: In r²SCAN charge −1 lies 1.92 eV lower, by its relaxation alone, once the defect has moved to a site nearby, which isn't counted here.", "HSE06": -3.79, "r²SCAN": -3.88}, {"member": "P in place of the Si", "note": "At mid-gap HSE06 has the charge +1 when bare, and 0 with the passivant. Bare: In HSE06's charge +1 every held start rebonded, so that the defect left the site at which it was made, or spread into the glass. A level to a charge that stayed includes that rearrangement, which needn't be undone when the carrier returns. Bare: In r²SCAN charge 0 lies 1.61 eV lower, by its relaxation alone, once the defect has moved to a site nearby, which isn't counted here. Bare: In r²SCAN charge −1 lies 1.92 eV lower, by its relaxation alone, once the defect has moved to a site nearby, which isn't counted here.", "HSE06": 1.93, "r²SCAN": 2.0}, {"member": "S", "note": "At mid-gap HSE06 has the charge +1 when bare, and 0 with the passivant. The stack was built round an H atom at this site, so a larger passivant may have less room than one that was there as the insulator grew. In HSE06 the passivant isn't only a cap, as it also bonds to other atoms: in charge +1, O244; in charge 0 and −1, Si9. Such a charge's energies aren't those of one bond. Bare: In HSE06's charge +1 every held start rebonded, so that the defect left the site at which it was made, or spread into the glass. A level to a charge that stayed includes that rearrangement, which needn't be undone when the carrier returns. Bare: In r²SCAN charge 0 lies 1.61 eV lower, by its relaxation alone, once the defect has moved to a site nearby, which isn't counted here. Bare: In r²SCAN charge −1 lies 1.92 eV lower, by its relaxation alone, once the defect has moved to a site nearby, which isn't counted here. With the passivant: In HSE06 these atoms have left their sites in the clean stack, by up to 2.5 Å: in charge 0, Si133, O234 and O256; in charge −1, Si133 and O234. The energies and levels of such a charge include that rearrangement. With the passivant: In charge +1 the atoms ended in different forms in HSE06 and r²SCAN, so part of their difference is one of structure. ", "HSE06": 0.0, "r²SCAN": -0.19}, {"member": "SH", "note": "At mid-gap HSE06 has the charge +1 when bare, and 0 with the passivant. The stack was built round an H atom at this site, so a larger passivant may have less room than one that was there as the insulator grew. Bare: In HSE06's charge +1 every held start rebonded, so that the defect left the site at which it was made, or spread into the glass. A level to a charge that stayed includes that rearrangement, which needn't be undone when the carrier returns. Bare: In r²SCAN charge 0 lies 1.61 eV lower, by its relaxation alone, once the defect has moved to a site nearby, which isn't counted here. Bare: In r²SCAN charge −1 lies 1.92 eV lower, by its relaxation alone, once the defect has moved to a site nearby, which isn't counted here.", "HSE06": -0.84, "r²SCAN": -0.92}, {"member": "Sb in place of the Si", "note": "At mid-gap HSE06 has the charge +1 when bare, and 0 with the passivant. Bare: In HSE06's charge +1 every held start rebonded, so that the defect left the site at which it was made, or spread into the glass. A level to a charge that stayed includes that rearrangement, which needn't be undone when the carrier returns. Bare: In r²SCAN charge 0 lies 1.61 eV lower, by its relaxation alone, once the defect has moved to a site nearby, which isn't counted here. Bare: In r²SCAN charge −1 lies 1.92 eV lower, by its relaxation alone, once the defect has moved to a site nearby, which isn't counted here.", "HSE06": 2.21, "r²SCAN": 2.15}], "agreement": {"margin": 0.05, "all methods": {"on_each_member's_sign": {"agree": 14, "disagree": 0, "too_close_to_tell": 1}, "on_each_pair's_order": {"agree": 104, "disagree": 0, "too_close_to_tell": 1}}, "r²SCAN against HSE06": {"on_each_member's_sign": {"agree": 14, "disagree": 0, "too_close_to_tell": 1}, "on_each_pair's_order": {"agree": 104, "disagree": 0, "too_close_to_tell": 1}, "mean_difference": -0.0753, "mean_absolute_difference_as_percent_of_the_mean_size": 5.8, "mean_absolute_difference_in_changes_between_members_as_percent_of_their_mean_size": 4.8}}}, {"quantity": "the level 0/−1 with the passivant, in eV over the valence edge of Si"}, {"quantity": "the binding energy against the free atoms or radicals, in eV, with the Fermi level at mid-gap in Si", "methods_and_checks": ["Plane-wave PAW DFT, with waves that fade out about a cutoff of 510 eV and end at 561, the one k-point (¼, ¼, ¼) and 0.01 eV of Gaussian smearing. The meta-GGA r²SCAN and the screened hybrid HSE06 each relaxed all the atoms, at a fixed lattice. The learned potential PET-MAD proposed the forms. Each defect is in its lowest held charge, and a group such as OH is whole unless a note says otherwise. A layer's band edges are calculated apart, in the same functional on a k-mesh, and lined up by the potential at its inner atoms. They are the bulk material's, and lack a thin layer's confinement, though a monolayer's are those of the lone sheet. A crystal's have r²SCAN's shift from spin–orbit coupling, which nothing else has, and a glass's lie in the tails of its bands. Against 10 measured activation energies of H₂'s reaction with dangling bonds and of the H's loss, with zero-point terms, HSE06 was 0.35 eV off on average (16% of their size). That missed our marks, but beat predicting no change between like cases. The others' mean misses were: HISS 0.36 eV (17%), r²SCAN 0.39 eV (18%). At the Si and Ge of a channel, its barriers counted from H₂ in the gas were on average 0.33 eV too low (21%), and its energies to free an H atom 0.48 eV too high (18%). Some of the measured barriers count from H₂ dissolved in the oxide, which could move that first error by 0.1 eV (6%) either way. Those are all in Si, SiGe, SiC or SiO₂, and no other material's, passivant's or step's energy was checked. r²SCAN's anharmonic X–H stretches were on average 2.6% from 12 measured ones, some of them on free surfaces. That failed our check, as it did no better between like cases than predicting no change. Against 10 measured levels of dangling bonds at Si and SiC under SiO₂, HSE06 was 0.58 eV off on average (28% of the gap). That failed our check, as it did no better between like cases than predicting no change. On Si its +1/0 levels were on average 0.31 eV too low (28%), and its 0/−1 levels 0.13 eV too high (12%). On SiC those of a C adatom over a second-layer C, which may not be the measured centre, were 2.01 eV too high (62%). Against 46 measured levels of main-group defects in bulk crystals, placed in the middle of such stacks' channels, HSE06 gave a value for 43, and was 0.13 eV off on average (7% of the gap). That missed our marks, but beat predicting no change between like cases. Against 24 measured levels of transition metals placed likewise, HSE06 was 0.18 eV off on average (13% of the gap). That passed our check. Against 9 measured levels in insulators, which are less surely assigned, HSE06 gave a value for 7, and was 0.54 eV off on average (8% of the insulator's calculated gap), mostly too low. That missed our marks, but beat predicting no change between like cases. Against 36 measured valence offsets at insulators, HSE06 was 0.73 eV off on average (36% of their size), mostly too low. That missed our marks, but beat predicting no change between like cases. HSE06's isotropic hyperfine couplings were a median of 22% from 9 measured ones. That missed our marks, but beat predicting no change between like cases. For SiO₂ on Si(001) (model 2), the HSE06 barrier for holes from Si into amorphous SiO₂, as a mean over its interfaces, is 0.73 eV (16%) under the median of 4 laboratories' measurements. For SiO₂ on Si(001) (model 2), the HSE06 barrier for electrons from the valence edge of Si into amorphous SiO₂, as a mean over its interfaces, is 0.51 eV (12%) under the median of 2 laboratories' measurements. "], "members": [{"member": "Br", "note": "At mid-gap HSE06 has the charge +1 when bare, and 0 with the passivant. The stack was built round an H atom at this site, so a larger passivant may have less room than one that was there as the insulator grew. Bare: In HSE06's charge +1 every held start rebonded, so that the defect left the site at which it was made, or spread into the glass. A level to a charge that stayed includes that rearrangement, which needn't be undone when the carrier returns. Bare: In r²SCAN charge 0 lies 1.61 eV lower, by its relaxation alone, once the defect has moved to a site nearby, which isn't counted here. Bare: In r²SCAN charge −1 lies 1.92 eV lower, by its relaxation alone, once the defect has moved to a site nearby, which isn't counted here.", "HSE06": 2.37, "r²SCAN": 2.6}, {"member": "CH₃", "note": "At mid-gap HSE06 has the charge +1 when bare, and 0 with the passivant. The stack was built round an H atom at this site, so a larger passivant may have less room than one that was there as the insulator grew. Bare: In HSE06's charge +1 every held start rebonded, so that the defect left the site at which it was made, or spread into the glass. A level to a charge that stayed includes that rearrangement, which needn't be undone when the carrier returns. Bare: In r²SCAN charge 0 lies 1.61 eV lower, by its relaxation alone, once the defect has moved to a site nearby, which isn't counted here. Bare: In r²SCAN charge −1 lies 1.92 eV lower, by its relaxation alone, once the defect has moved to a site nearby, which isn't counted here.", "HSE06": 2.24, "r²SCAN": 2.28}, {"member": "Cl", "note": "At mid-gap HSE06 has the charge +1 when bare, and 0 with the passivant. The stack was built round an H atom at this site, so a larger passivant may have less room than one that was there as the insulator grew. Bare: In HSE06's charge +1 every held start rebonded, so that the defect left the site at which it was made, or spread into the glass. A level to a charge that stayed includes that rearrangement, which needn't be undone when the carrier returns. Bare: In r²SCAN charge 0 lies 1.61 eV lower, by its relaxation alone, once the defect has moved to a site nearby, which isn't counted here. Bare: In r²SCAN charge −1 lies 1.92 eV lower, by its relaxation alone, once the defect has moved to a site nearby, which isn't counted here.", "HSE06": 3.1, "r²SCAN": 3.29}, {"member": "F", "note": "At mid-gap HSE06 has the charge +1 when bare, and 0 with the passivant. The stack was built round an H atom at this site, so a larger passivant may have less room than one that was there as the insulator grew. Bare: In HSE06's charge +1 every held start rebonded, so that the defect left the site at which it was made, or spread into the glass. A level to a charge that stayed includes that rearrangement, which needn't be undone when the carrier returns. Bare: In r²SCAN charge 0 lies 1.61 eV lower, by its relaxation alone, once the defect has moved to a site nearby, which isn't counted here. Bare: In r²SCAN charge −1 lies 1.92 eV lower, by its relaxation alone, once the defect has moved to a site nearby, which isn't counted here.", "HSE06": 5.22, "r²SCAN": 5.42}, {"member": "H", "note": "At mid-gap HSE06 has the charge +1 when bare, and 0 with the passivant. Bare: In HSE06's charge +1 every held start rebonded, so that the defect left the site at which it was made, or spread into the glass. A level to a charge that stayed includes that rearrangement, which needn't be undone when the carrier returns. Bare: In r²SCAN charge 0 lies 1.61 eV lower, by its relaxation alone, once the defect has moved to a site nearby, which isn't counted here. Bare: In r²SCAN charge −1 lies 1.92 eV lower, by its relaxation alone, once the defect has moved to a site nearby, which isn't counted here.", "HSE06": 2.54, "r²SCAN": 2.6}, {"member": "NH₂", "note": "At mid-gap HSE06 has the charge +1 when bare, and 0 with the passivant. The stack was built round an H atom at this site, so a larger passivant may have less room than one that was there as the insulator grew. Bare: In HSE06's charge +1 every held start rebonded, so that the defect left the site at which it was made, or spread into the glass. A level to a charge that stayed includes that rearrangement, which needn't be undone when the carrier returns. Bare: In r²SCAN charge 0 lies 1.61 eV lower, by its relaxation alone, once the defect has moved to a site nearby, which isn't counted here. Bare: In r²SCAN charge −1 lies 1.92 eV lower, by its relaxation alone, once the defect has moved to a site nearby, which isn't counted here.", "HSE06": 3.13, "r²SCAN": 3.21}, {"member": "O", "note": "At mid-gap HSE06 has the charge +1 when bare, and +1 with the passivant. The stack was built round an H atom at this site, so a larger passivant may have less room than one that was there as the insulator grew. In HSE06 the passivant isn't only a cap, as it also bonds to other atoms: in charge +1, Si126 and Si146; in charge 0 and −1, Si146. Such a charge's energies aren't those of one bond. Bare: In HSE06's charge +1 every held start rebonded, so that the defect left the site at which it was made, or spread into the glass. A level to a charge that stayed includes that rearrangement, which needn't be undone when the carrier returns. Bare: In r²SCAN charge 0 lies 1.61 eV lower, by its relaxation alone, once the defect has moved to a site nearby, which isn't counted here. Bare: In r²SCAN charge −1 lies 1.92 eV lower, by its relaxation alone, once the defect has moved to a site nearby, which isn't counted here.", "HSE06": 5.48, "r²SCAN": 5.78}, {"member": "OH", "note": "At mid-gap HSE06 has the charge +1 when bare, and 0 with the passivant. The stack was built round an H atom at this site, so a larger passivant may have less room than one that was there as the insulator grew. Bare: In HSE06's charge +1 every held start rebonded, so that the defect left the site at which it was made, or spread into the glass. A level to a charge that stayed includes that rearrangement, which needn't be undone when the carrier returns. Bare: In r²SCAN charge 0 lies 1.61 eV lower, by its relaxation alone, once the defect has moved to a site nearby, which isn't counted here. Bare: In r²SCAN charge −1 lies 1.92 eV lower, by its relaxation alone, once the defect has moved to a site nearby, which isn't counted here.", "HSE06": 4.18, "r²SCAN": 4.33}, {"member": "S", "note": "At mid-gap HSE06 has the charge +1 when bare, and 0 with the passivant. The stack was built round an H atom at this site, so a larger passivant may have less room than one that was there as the insulator grew. In HSE06 the passivant isn't only a cap, as it also bonds to other atoms: in charge +1, O244; in charge 0 and −1, Si9. Such a charge's energies aren't those of one bond. Bare: In HSE06's charge +1 every held start rebonded, so that the defect left the site at which it was made, or spread into the glass. A level to a charge that stayed includes that rearrangement, which needn't be undone when the carrier returns. Bare: In r²SCAN charge 0 lies 1.61 eV lower, by its relaxation alone, once the defect has moved to a site nearby, which isn't counted here. Bare: In r²SCAN charge −1 lies 1.92 eV lower, by its relaxation alone, once the defect has moved to a site nearby, which isn't counted here. With the passivant: In HSE06 these atoms have left their sites in the clean stack, by up to 2.5 Å: in charge 0, Si133, O234 and O256; in charge −1, Si133 and O234. The energies and levels of such a charge include that rearrangement. With the passivant: In charge +1 the atoms ended in different forms in HSE06 and r²SCAN, so part of their difference is one of structure. ", "HSE06": 2.85, "r²SCAN": 3.14}, {"member": "SH", "note": "At mid-gap HSE06 has the charge +1 when bare, and 0 with the passivant. The stack was built round an H atom at this site, so a larger passivant may have less room than one that was there as the insulator grew. Bare: In HSE06's charge +1 every held start rebonded, so that the defect left the site at which it was made, or spread into the glass. A level to a charge that stayed includes that rearrangement, which needn't be undone when the carrier returns. Bare: In r²SCAN charge 0 lies 1.61 eV lower, by its relaxation alone, once the defect has moved to a site nearby, which isn't counted here. Bare: In r²SCAN charge −1 lies 1.92 eV lower, by its relaxation alone, once the defect has moved to a site nearby, which isn't counted here.", "HSE06": 2.18, "r²SCAN": 2.36}], "agreement": {"margin": 0.05, "all methods": {"on_each_member's_sign": {"agree": 10, "disagree": 0}, "on_each_pair's_order": {"agree": 42, "disagree": 2, "too_close_to_tell": 1}}, "r²SCAN against HSE06": {"on_each_member's_sign": {"agree": 10, "disagree": 0}, "on_each_pair's_order": {"agree": 42, "disagree": 1, "too_close_to_tell": 2}, "mean_difference": 0.172, "mean_absolute_difference_as_percent_of_the_mean_size": 5.2, "mean_absolute_difference_in_changes_between_members_as_percent_of_their_mean_size": 7.9}}}, {"quantity": "the level +1/0 with the passivant, in eV over the valence edge of Si"}]}